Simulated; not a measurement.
{"formula": "CuSeO4·H2O", "space_group": "P-1", "property": "orbital make-up of the electronic states", "method": {"name": "r²SCAN+U (U = 3 eV on Cu), with Löwdin's projections of the states", "program": "our DFT code", "known_error": "In our tests on eleven compounds of Cr to Ni, VASP's U, which acts on other orbitals than our DFT code's, gave the d states 1 to 9 points more of the valence edge, in one made the lowest empty state another band's, and moved the d states' centre up by up to 0.4 eV and the anion's p down by up to 0.6 in the five where those were compared, while another choice of orbitals often changes a share by 10 to 60% of itself."}, "notes": ["Our DFT code projects the states on free atoms' orbitals, made orthogonal by Löwdin's method, and our own script averages over energy, so counts and shares are approximate.", "A shell's centre is the mean energy of the middle 80% of its filled states, over all its element's atoms, and its marks are the means around their 10% and 90% points. Its count includes its share of the bonds, so a formally empty shell has one too.", "What a shell has below the lowest energy that is counted, as in the 2s bands of N, O and F, is left out, so its count can be short.", "Energies are from the valence-band top, and states are counted down to −12 eV. A shell may have gaps between its marks, so its centre is a mean and needn't be a level. Weight in a distant band can pull a mark far out, and the centre too.", "The U lowers the filled states of the shell that it acts on and raises the empty ones, so these figures depend on its size.", "The shares of the highest filled and the lowest empty state are means over any states that are degenerate with them. Those within 0.3 eV can differ, since a flatter band nearby can outweigh that state.", "The rest of the states lies in shells that aren't named, such as most elements' outer s, or in no orbital, as between the atoms. Most metals' empty p shells aren't projected on, so their neighbours' counts and shares take in part of that weight.", "These states are calculated without spin–orbit coupling, which would split Se 4p.", "The remaining notes are on the crystal's structure and ground state.", "In our tests on ten oxides and oxychlorides of divalent Cu, the gap in r²SCAN with a U missed measured ones by 0.4 eV on average, and was from 1.0 too narrow to 0.4 too wide.", "r²SCAN+U can choose the wrong magnetic order, or give one to a crystal that really has none."], "caution": "The crystal's structure or ground state is in some doubt; see the notes after the results.", "values": {"filled_shells": {"Cu 3d": {"electrons_per_atom": 9.2, "centre_eV": -2.97, "lower_mark_eV": -5.1, "upper_mark_eV": -1.0}, "H 1s": {"electrons_per_atom": 0.4, "centre_eV": -7.23, "lower_mark_eV": -8.1, "upper_mark_eV": -3.9}, "Se 4p": {"electrons_per_atom": 1.4, "centre_eV": -5.6, "lower_mark_eV": -6.6, "upper_mark_eV": -2.7}, "O 2p": {"electrons_per_atom": 4.9, "centre_eV": -2.92, "lower_mark_eV": -6.9, "upper_mark_eV": -0.6}}, "shares_within_0.3_eV_of_the_valence_band_top_percent": {"O 2p": 75, "Cu 3d": 23, "the rest": 2}, "shares_within_0.3_eV_of_the_conduction_band_bottom_percent": {"Cu 3d": 70, "O 2p": 22, "Se 4p": 1, "the rest": 6}, "shares_of_the_highest_filled_state_percent": {"O 2p": 80, "Cu 3d": 18, "the rest": 2}, "shares_of_the_lowest_empty_state_percent": {"Cu 3d": 68, "O 2p": 23, "Se 4p": 2, "the rest": 7}, "other_spins_edge_below_the_valence_band_top_eV": 0.01, "other_spins_edge_above_the_conduction_band_bottom_eV": 1.42, "top_and_bottom_have_opposite_spins": true}, "structure": {"cell": {"a": 5.112, "b": 5.543, "c": 7.463, "alpha": 103.67, "beta": 106.24, "gamma": 98.06}, "sites": [["Cu", "1a", 0, 0, 0], ["Cu", "1h", 0.5, 0.5, 0.5], ["H", "2i", -0.0292, 0.33, 0.3326], ["H", "2i", 0.0919, 0.5214, 0.2313], ["Se", "2i", 0.4314, 0.1265, 0.7692], ["O", "2i", 0.1284, 0.3817, 0.2872], ["O", "2i", 0.2205, 0.8075, 0.1538], ["O", "2i", 0.3041, 0.8359, 0.6252], ["O", "2i", 0.326, 0.1807, 0.9619], ["O", "2i", 0.33, 0.3338, 0.6539]], "relaxed_in": "r²SCAN+U (U = 3 eV on Cu)", "starting_structure": "a measured one from the Crystallography Open Database"}, "ground_state": {"method": "r²SCAN+U", "program": "our DFT code", "energy_above_hull_meV_per_atom": 0, "magnetic_order": "ferromagnetic", "kind_of_order_is_decided_in_this_method": false}, "notes_on_the_results": {"notes": ["The remaining notes are on the crystal's structure and ground state.", "The magnetic order is undecided, since the lowest states are too close to rank with confidence.", "The gap depends on the order: in r²SCAN+U and on the same k-points, another state, with opposed spins and no net moment, has a gap that is 0.13 eV wider.", "The electrons with a U may settle in several states, and this is the lowest that a search found in this cell."]}, "run_times": {"this_property": ["Our DFT code, r²SCAN+U single point with density of states (18 atoms, 120 k-points, 1,056-point k-mesh for the density of states, spin-polarised): 2.0 min on 16 vCPUs (AMD EPYC)."]}}